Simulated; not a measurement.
{"formula": "LiZnBO3", "space_group": "P-1", "property": "electric field gradients and quadrupole couplings", "method": {"name": "r²SCAN", "program": "dft", "known_error": "In our tests on 74 crystals, 83 quadrupole couplings of various elements lay typically 10% from the measured ones, and within 25% four times in five, though small ones can be far off."}, "notes": ["The gradients are for atoms at rest. Vzz is the tensor's principal value of largest size. A coupling is the size of eQVzz/h, for the isotope's tabulated quadrupole moment Q (Stone, IAEA, INDC(NDS)-0833, 2021). A site's number counts its element's sites in the structure's order.", "The remaining notes are on the crystal's structure and ground state.", "The gap in r²SCAN is typically 20 to 30% too narrow, by our tests."], "caution": "Some of these results are doubtful; see the notes after them.", "structure": {"cell": {"a": 5.06, "b": 6.006, "c": 7.989, "alpha": 103.46, "beta": 89.96, "gamma": 90.47}, "sites": [["Li", "2i", 0.1733, 0.2723, 0.1029], ["Li", "2i", 0.1774, 0.9693, 0.7738], ["Zn", "2i", 0.322, 0.1551, 0.4204], ["Zn", "2i", 0.3426, 0.4618, 0.7829], ["B", "2i", 0.1737, 0.6641, 0.4133], ["B", "2i", 0.3341, 0.8368, 0.0759], ["O", "2i", 0.0983, 0.3253, 0.5988], ["O", "2i", 0.2007, 0.9965, 0.1973], ["O", "2i", 0.2004, 0.7343, 0.9273], ["O", "2i", 0.3, 0.8345, 0.5346], ["O", "2i", 0.3064, 0.4901, 0.3045], ["O", "2i", 0.4034, 0.2128, 0.9025]], "relaxed_in": "r²SCAN", "starting_structure": "a calculated one from the Materials Cloud three-dimensional crystals database, as copied in the data set Massive Atomic Diversity"}, "values": {"sites": {"Li1": {"Vzz_1e21_V_per_m2": 0.117, "asymmetry": 0.33, "isotope": "7Li", "quadrupole_coupling_size_MHz": 0.113, "highest_NQR_line_MHz": 0.058}, "Li2": {"Vzz_1e21_V_per_m2": 0.105, "asymmetry": 0.28, "isotope": "7Li", "quadrupole_coupling_size_MHz": 0.101, "highest_NQR_line_MHz": 0.051}, "Zn1": {"Vzz_1e21_V_per_m2": 9.31, "asymmetry": 0.28, "isotope": "67Zn", "quadrupole_coupling_size_MHz": 27.5, "highest_NQR_line_MHz": 8.12}, "Zn2": {"Vzz_1e21_V_per_m2": -2.78, "asymmetry": 0.91, "isotope": "67Zn", "quadrupole_coupling_size_MHz": 8.2, "highest_NQR_line_MHz": 2.2}, "B1": {"Vzz_1e21_V_per_m2": 2.67, "asymmetry": 0.09, "Vzz_axis": "at 90° to its shortest bond (to O)", "isotope": "11B", "quadrupole_coupling_size_MHz": 2.62, "highest_NQR_line_MHz": 1.31}, "B2": {"Vzz_1e21_V_per_m2": 2.74, "asymmetry": 0.02, "Vzz_axis": "at 89° to its shortest bond (to O)", "isotope": "11B", "quadrupole_coupling_size_MHz": 2.69, "highest_NQR_line_MHz": 1.35}, "O1": {"Vzz_1e21_V_per_m2": 6.67, "asymmetry": 0.79, "isotope": "17O", "quadrupole_coupling_size_MHz": 4.13, "highest_NQR_line_MHz": 1.13}, "O2": {"Vzz_1e21_V_per_m2": 6.91, "asymmetry": 0.38, "isotope": "17O", "quadrupole_coupling_size_MHz": 4.28, "highest_NQR_line_MHz": 1.25}, "O3": {"Vzz_1e21_V_per_m2": 5.99, "asymmetry": 0.65, "isotope": "17O", "quadrupole_coupling_size_MHz": 3.71, "highest_NQR_line_MHz": 1.04}, "O4": {"Vzz_1e21_V_per_m2": 5.92, "asymmetry": 0.66, "isotope": "17O", "quadrupole_coupling_size_MHz": 3.67, "highest_NQR_line_MHz": 1.03}, "O5": {"Vzz_1e21_V_per_m2": -6.02, "asymmetry": 0.94, "isotope": "17O", "quadrupole_coupling_size_MHz": 3.73, "highest_NQR_line_MHz": 0.996}, "O6": {"Vzz_1e21_V_per_m2": -7.64, "asymmetry": 0.64, "isotope": "17O", "quadrupole_coupling_size_MHz": 4.73, "highest_NQR_line_MHz": 1.33}}}, "ground_state": {"method": "r²SCAN", "program": "dft", "energy_above_hull_meV_per_atom": 0, "magnetic_order": "none"}, "notes_on_the_results": {"notes": ["By Löwdin's projections, B1's p orbital along the axis of Vzz holds 0.54 electrons, and the two across it 0.63 each on average; B2's p orbital along the axis of Vzz holds 0.55 electrons, and the two across it 0.64 each on average. These counts move charge from anions to cations, so they compare only between sites with like neighbours, and to about 0.03 electron. In our tests an imbalance of under 0.2 electron followed the gradient poorly.", "Where the asymmetry is near 1, Vzz's sign and axis say little."]}, "run_times": {"this_property": ["r²SCAN single point with electric field gradients (24 atoms, 160 k-points): 15 s on 16 vCPUs (AMD EPYC).", "r²SCAN single point (24 atoms, 160 k-points): 14 s on 16 vCPUs (AMD EPYC).", "Together these used 7.7 vCPU-minutes."]}}